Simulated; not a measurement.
{"material": "amorphous Hf₀.₆Sc₀.₄O₁.₈ on InP", "family": "amorphous insulators on silicon, germanium and other cubic channels", "design": {"channel": "InP", "host": "Hf", "guest": "Sc", "share": 0.4, "nitrogen": 0}, "what": "band alignment of amorphous Hf₀.₆Sc₀.₄O₁.₈ and InP(001), as the mean of 10 stacks", "method": "A stack is periodic, with two abrupt interfaces on InP(001), and has no native oxide, interlayer, hydrogen or fixed charge. Both of the channel's faces end in In. The insulator has just enough extra anions to take the electrons of the faces' cut bonds. The insulator was melted and quenched between the faces by the learned potential PET-MAD, with every mass set to 25 u, under restraints that keep the channel whole, its back bonds free of anions, the anions apart and the film unpolarised. Then r²SCAN relaxed it for up to about eight steps at one k-point, with the channel's inner planes held, and lined up the two sides by the potentials at their atoms. The insulator's edges are medians over 6 cells of the glass alone, which PET-MAD quenched and r²SCAN relaxed. They are from PBE0 with 1/ε∞ of exact exchange, in one snapshot of PET-MAD's zero-point and 300 K vibrations. The channel's edges are HSE06's at r²SCAN's lattice, with the valence edge raised as spin–orbit coupling raises r²SCAN's. The code is our DFT code, but for the channel's lattice and spin–orbit shift and the glass's ε∞, which are VASP's. The optical permittivity is from r²SCAN in VASP.", "check_against_measurements": {"summary": "This method failed its check, against internal photoemission from one group on 12 channels and photoemission from seven groups on silicon. Between channels, a change in the insulator's conduction edge over the channel's valence edge was 0.68 eV off (root mean square), where 0.5 was allowed and predicting no change gives 0.70. A change of insulator was 0.69 eV off for electrons, against 0.64, and 0.87 for holes, against 0.92. Without silica, both were about twice as far off as predicting no change. Against internal photoemission, the conduction edges of insulators other than silica lay 0.5 eV too low on silicon, on average, and 0.5 eV too high on germanium. Barriers for holes were 0.7 eV too high on average, and Al₂O₃'s and HfO₂'s on silicon 0.9 to 2.3 eV too high. Nine of the alloy channels weren't compared, SiGe among them. The channel's gap, which the barrier for electrons subtracts, is unchecked, as are the density, the permittivity and the bonds.", "properties": {}}, "caveats": ["The potential feels no long-range field, and it sets where the ions near the interface end up, and so the interface's dipole. Melting eight pairs again in r²SCAN moved their mean barriers by up to 0.7 eV, and the standard errors leave that out.", "A stack has a gap if r²SCAN gives it over 0.3 eV at its one k-point. The others are averaged in, and the mean is unsound if they are the majority.", "By our own rule, a cell is partly crystallised if its cations' strongest Bragg peak is over half a perfect crystal's. Glassy ones have 0.15 to 0.4 of it, and some lie between.", "The hybrid's gaps of these glasses can miss those of real films by about 2 eV either way. Silica's is 9.9 eV against a measured 8.9 (Afanas'ev and Stesmans, 2000)."], "percent_of_stacks_with_a_gap": 100.0, "channel_gap_ev": 1.329, "values": {"electron_barrier_ev": 2.639, "hole_barrier_ev": 2.106, "insulator_gap_ev": 6.074, "density_g_cm3": 7.008, "optical_permittivity": 4.088}, "standard_errors_of_sampling": {"electron_barrier_ev": 0.076, "hole_barrier_ev": 0.084, "insulator_gap_ev": 0.075, "density_g_cm3": 0.077, "optical_permittivity": 0.038}, "standard_deviation_between_stacks_ev": 0.207, "with_the_glass_edges_from": {"r2scan": {"electron_barrier_ev": 1.958, "hole_barrier_ev": 1.17}, "hse06": {"electron_barrier_ev": 2.447, "hole_barrier_ev": 1.863}, "dielectric_dependent_pbe0_at_rest": {"electron_barrier_ev": 2.792, "hole_barrier_ev": 2.206}}, "partly_crystallised_but_counted_with_the_rest": {"stacks": "0 of 10", "cells_of_the_glass": "0 of 6"}, "definitions": "The barrier for holes is the channel's valence edge less the insulator's, and that for electrons is the insulator's conduction edge less the channel's. By our own rule, the glass's valence edge passes over one filled level for every 20 anions, which in oxides usually puts it 0.2 to 0.7 eV under the highest, and with nitrogen can put it further. Its conduction edge passes over up to as many empty levels that are spread over fewer than ten atoms.", "run_times": ["r²SCAN and HSE06 on the channel's crystal in our DFT code (8 atoms): 28 s on 16 vCPUs (AMD EPYC).", "melt, quench and vibrations of the glass with PET-MAD, 6 runs (98 atoms): 1,134 to 1,281 s each on 4 vCPUs (Intel Xeon).", "r²SCAN relaxation of the glass in our DFT code, 6 runs (98 atoms): 154 to 332 s each on 16 vCPUs (AMD EPYC, Intel Xeon).", "levels of the glass in our DFT code, once with HSE06 and twice with dielectric-dependent PBE0, 6 runs (98 atoms): 350 to 711 s each on 16 vCPUs (AMD EPYC, Intel Xeon).", "melt and quench of the insulator on the channel with PET-MAD, 10 runs (240 atoms): 952 to 1,344 s each on 16 vCPUs (AMD EPYC, Intel Xeon).", "r²SCAN relaxation of the stack in our DFT code, 10 runs (240 atoms): 275 to 508 s each on 16 vCPUs (AMD EPYC, Intel Xeon)."]}